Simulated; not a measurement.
{"formula": "CaTiSiO5", "space_group": "C2/c", "property": "surface energy and band edges", "of": {"face": "(1 1 -1)", "terminations": ["Ca, with O at 0.71 Å beneath it as cut", "O, with Ti at 0.86 Å beneath it as cut"]}, "method": {"name": "r²SCAN on a slab", "program": "dft"}, "notes": ["The cut isn't flat, but goes round some atoms.", "The slab's two sides differ, so its energy and stress are their means, and any pair of numbers is in the order of the terminations.", "The slab is bare and stoichiometric. A learned potential (PET-OMat) chose its cut and starting positions, from which r²SCAN relaxed it, with its middle held.", "The remaining notes are on the crystal's structure and ground state.", "A measured crystal that otherwise matches it is reported with a distortion to a lower symmetry, which the calculated one lacks.", "In a wide-gap oxide of Ti, V, Nb, Ta, Mo or W, the gap in r²SCAN is typically 0 to 15% below the measured edge of absorption, by our tests."], "caution": "Some of these results are doubtful; see the notes after them.", "structure": {"cell": {"a": 6.574, "b": 8.697, "c": 7.038, "beta": 113.81}, "sites": [["Ca", "4e", 0, 0.3296, 0.25], ["Ti", "4a", 0, 0, 0], ["Si", "4e", 0, 0.681, 0.25], ["O", "4e", 0, 0.0702, 0.25], ["O", "8f", 0.1013, 0.2125, 0.6169], ["O", "8f", 0.1853, 0.4352, 0.9102]], "relaxed_in": "r²SCAN", "starting_structure": "a calculated one from the Materials Project", "slab": {"atoms": 80, "thickness_A": 23.8, "surface_cell": {"a": 5.45, "b": 7.44, "gamma": 72.4}}}, "values": {"mean_surface_energy_J_per_m2": null, "ionisation_energy_eV": null, "electron_affinity_eV": null}, "ground_state": {"method": "r²SCAN", "program": "dft", "energy_above_hull_meV_per_atom": 0, "magnetic_order": "none"}, "notes_on_the_results": {"notes": ["More than 3.5 Å below the face, neighbouring atoms move 0.5 Å against each other as the slab relaxes, so it may no longer be a piece of this crystal. So its figures are unreliable, and none is given as a value.", "The cut breaks 12.9 Ca–O (2.26 to 2.60 Å) and 7.8 Ti–O (1.86 to 2.02 Å) bonds per nm², besides 5.2 Ca–O (3.22 Å) contacts, for the two new faces together."], "on_the_method": {"known_error": "None applies, since it gives no value."}}, "run_times": {"this_property": ["The learned potential PET-OMat, first guess at the structure, which DFT may not use (16 atoms): 9 s on 4 vCPUs (Intel Xeon).", "The learned potential PET-OMat, screening and relaxations of candidate slabs, 3 runs (at most 128 atoms): from 3.2 min (1 face) to 9.9 min (14 faces) on 16 vCPUs, summing to 18 min.", "r²SCAN relaxation in a fixed cell, 6 runs (cell with vacuum): from 25 s (48 atoms, 9 k-points, 8 steps) to 84 s (80 atoms, 9 k-points, 7 steps) on 16 vCPUs (AMD EPYC), summing to 4.4 min.", "r²SCAN single point, 9 runs (cell with vacuum): from 12 s (48 atoms, 6 k-points) to 46 s (80 atoms, 12 k-points) on 16 vCPUs (AMD EPYC), summing to 4.1 min.", "r²SCAN single point, 3 runs (16 atoms): from 13 s (60 k-points) to 23 s (72 k-points) on 4 vCPUs (AMD EPYC), summing to 52 s.", "r²SCAN single point with band energies, 3 runs (cell with vacuum): from 53 s (96 atoms, 9 k-points, bands at 16 k-points) to 1.8 min (80 atoms, 12 k-points, bands at 29 k-points) on 16 vCPUs (AMD EPYC), summing to 3.9 min.", "r²SCAN single point with band energies, 2 runs (16 atoms, bands at 1 k-point): 10 s (30 k-points) and 11 s (45 k-points) on 4 vCPUs (AMD EPYC).", "HSE06 single point with band energies (16 atoms, 30 k-points, bands at 5 k-points): 19 s on 16 vCPUs (AMD EPYC).", "HSE06 single point, 2 runs (cell with vacuum): 7.2 min (48 atoms, 6 k-points) and 20 min (64 atoms, 4 k-points) on 16 vCPUs (AMD EPYC).", "Together these used 15 vCPU-hours.", "These runs were for 3 cuts of its faces together."]}}